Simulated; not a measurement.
{"formula": "WMoSe4", "space_group": "P-6m2", "property": "point defect", "of": {"defect": "interstitial H"}, "method": {"name": "DD-RSH-CAM supercell at one k-point, with the atoms held where r²SCAN+rVV10 left them after a search in PBEsol, and corrected for its size", "program": "VASP 6.6.1, with our DFT code for the band gap and the permittivities, and pydefect 0.10.1 for the correction", "known_error": "This sort of defect wasn't checked systematically, but donors' levels deeper than 0.1 eV were 0.4 eV from measured ones on average, and anion vacancies' 0.2 eV."}, "notes": ["Charges from +1 to −1 were calculated, in a supercell of 54 atoms whose images lie 9.9 Å apart. There, at one mean-value k-point, away from Γ, VASP relaxed 13 defect structures with PBEsol, and then, with r²SCAN+rVV10, the best at each charge that the defect held. A relaxation stops, often at its first step in the second functional, once it is predicted to gain under 4 meV more in the first or 8 meV in the second, and that gain is counted. One that runs out of steps may have up to 50 meV left. The size correction (after Kumagai and Oba) uses a static permittivity of 6.6 to 15.5 by axis.", "Only its likeliest places were calculated, so a lower one may have been missed. Only the nearest neighbours are listed, so longer bonds may be left out."], "caution": "Some of these results are doubtful; see the notes after them.", "values": {"host_band_gap_eV": 1.42, "stable_charges": [1, 0, -1], "transition_levels": [{"charges": "+1/0", "above_valence_band_eV": 1.25, "below_conduction_band_eV": 0.17}, {"charges": "0/-1", "above_valence_band_eV": 1.4, "below_conduction_band_eV": 0.02}]}, "structure": {"cell": {"a": 3.305, "c": 13.125}, "sites": [["W", "1a", 0, 0, 0], ["Mo", "1d", "1/3", "2/3", 0.5], ["Se", "2h", "1/3", "2/3", 0.1267], ["Se", "2i", "2/3", "1/3", 0.3737]], "relaxed_in": "r²SCAN+rVV10", "starting_structure": "a calculated one from the Open Quantum Materials Database"}, "ground_state": {"method": "r²SCAN+rVV10", "program": "our DFT code", "energy_above_hull_meV_per_atom": 3, "magnetic_order": "none"}, "notes_on_the_results": {"notes": ["VASP then ran DD-RSH-CAM on three of the defect's structures and on the perfect cell, with the atoms held. Those are the states that were stable in r²SCAN or might become so, and the hybrid hasn't tested any other charge. The valence-band top is the perfect cell's highest level, moved by r²SCAN's step from its k-point to the true top, and the gap of 1.4 eV is DD-RSH-CAM's by our DFT code. These values leave out spin–orbit coupling, which narrows the ground state's gap by 0.07 eV. DD-RSH-CAM's share of exact exchange falls from 100% at short range to 8% at long range, which is the inverse of the crystal's electronic permittivity, and is half way between at 0.4 Å. Where a band edge is made of d levels whose shell isn't full, DD-RSH-CAM's gap can be far too wide: by 1 to 3 eV in the monoxides from MnO to NiO (Liu et al., 2020, J. Phys.: Condens. Matter 32, 015502). In our tests it is 0.7 eV too wide in TiO₂, whose shell is empty, and in LiCoO₂, whose cobalt has no moment, it is 6.5 eV where HSE06 gives 4.2.", "As the Fermi level rises through the gap, the defect's charge goes from +1 to 0, then −1. (+1/0) lies 1.25 eV above the valence-band top and 0.17 eV below the conduction-band bottom. (0/−1) lies 1.40 eV above the valence-band top and 0.02 eV below the conduction-band bottom.", "Counting from the valence-band top, the study from r²SCAN+rVV10's energies, in HSE06's gap of 1.4 eV, has (+1/−1) at 1.27 eV. That puts (+1/−1) 0.15 eV below HSE06's conduction-band bottom. Not all of that study's levels are settled.", "At a charge of +1, it has 3 W at 1.92 Å. At a charge of 0, with one unpaired electron and 59% of the atoms' spin on one W, it has 3 W at 1.89 to 2.12 Å. At a charge of −1, it has 1 Se at 1.64 Å.", "The charge 0 is stable by only 0.07 eV, which is within this method's error, so it may not be stable at all. The level (0/−1) lies so near the conduction-band bottom that the charge −1 may not be stable.", "The remaining notes are on the crystal's structure and ground state.", "The crystal's relaxation began in space group Amm2 with 6 atoms in the primitive cell, and ended within 0.03 Å of the higher symmetry of space group P-6m2.", "At its size, the gap in r²SCAN+rVV10 is typically 20 to 40% too narrow, by our tests, and can be under half the real one."]}, "run_times": {"this_property": ["Our DFT code, r²SCAN DFPT permittivity and Born charges with their ground state (6 atoms, 200 k-points, further k-points of its own for the field's response): 37 s on 16 vCPUs (AMD EPYC).", "Our DFT code, RPA@r²SCAN dielectric matrix at one q-point with its ground state (6 atoms, 9 k-points, 1,114 empty bands, 150 eV screening cutoff): 19 s on 16 vCPUs (AMD EPYC).", "Our DFT code, DD-RSH-CAM single point (6 atoms, 128 k-points): 29 s on 16 vCPUs (AMD EPYC).", "Our DFT code, DD-RSH-CAM's screened stand-in single point with band energies (6 atoms, 128 k-points, bands at 4 k-points): 73 s on 16 vCPUs (AMD EPYC).", "Our DFT code, r²SCAN single point, 2 runs (6 atoms): 6 s (96 k-points) and 13 s (363 k-points) on 4 vCPUs (AMD EPYC).", "Our DFT code, r²SCAN single point with band energies, 4 runs (6 atoms): from 12 s (96 k-points, bands at 131 k-points) to 16 s (96 k-points, bands at 56 k-points) on 4 vCPUs (AMD EPYC), summing to 55 s.", "Our DFT code, HSE06 single point with band energies (6 atoms, 128 k-points, bands at 4 k-points): 72 s on 16 vCPUs (AMD EPYC).", "Our DFT code, r²SCAN DFPT Γ-point phonons, permittivity and Born charges with their ground state (6 atoms, 200 k-points, further k-points of its own for the field's response): 44 s on 16 vCPUs (AMD EPYC).", "pydefect, finite-size charge corrections, 15 runs: 2 s each on 4 vCPUs, summing to 30 s.", "Its runs, timed or not, include those on the perfect crystal, and the semilocal search for the defect's structures."]}}